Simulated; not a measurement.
{"material": "amorphous Si₆₅Al₃₅ oxide", "family": "silicate glasses and oxynitrides", "design": {"base": "Al", "second": "Si", "second_percent": 65, "third": null, "third_percent": 0, "fourth": null, "fourth_percent": 0, "nitrogen": 0}, "nominal_atomic_percent": {"Al": 12.39, "O": 64.6, "Si": 23.01}, "method": "One cell of this glass, which learned potentials quenched from the melt and DFT then relaxed. One cell's values scatter about the glass's. Springs kept the hot anions from pairing. So fast a quench leaves more disorder than a real glass has, and the composition may really crystallise or unmix. VASP then calculated the cells in r²SCAN+rVV10 at one k-point, without spin. A cell counts as relaxed if no force is over 0.15 eV/Å. A learned potential proposes how the ions follow a strain or a field, and directions in which it slides are pinned. That can leave one cell's modulus a fifth too high. The moduli are Voigt's averages, an upper bound. Neighbours are counted within 1.32 times the cation's usual distance to its three nearest anions, and their means are over the cations. The mean bond length averages each kind of bond's median. The formation energy is from the elements' crystals and molecules, whose runs had their own cutoff and k-meshes, with no correction. The electrons' responses are plain r²SCAN's. The spectrum is of independent electrons on a finer mesh, with the empty bands raised by HSE06's shift. Tauc's line is fitted where α is 30,000 to 200,000 per cm, and no gap is given where it ends well below the cells' lowest transitions. The index is at 633 nm, from ε∞ in a finite field, with that spectrum's dispersion.", "check_against_measurements": {"summary": "Against measurements on dense films and bulk glasses of oxides and oxynitrides, this method's mean error, and its root-mean-square error in a change, were: density 1% low and 5% (45 cases); Young's modulus 18% low and 21% (29 cases); index 1% high and 3% (34 cases); dielectric constant κ 3% low and 37% (76 cases); Tauc gap 13% low and 23% (31 cases, and 1 with no value). Over amorphous materials of all sorts, they were 1% high and 2% for 50 bond lengths, and 1% high and 13% for 53 coordination numbers. No formation energy or thermal conductivity was compared.", "properties": {"density": {"bar": "met", "least_change_taken_as_resolved": "12%"}, "Young's modulus": {"bar": "missed, with an error in a change of 21% (23% among films), against a bar of 11% and 64% for predicting no change", "least_change_taken_as_resolved": "26%"}, "refractive index": {"bar": "missed, with an error in a change of 4.1% among films, against a bar of 3.5% and 19% for predicting no change", "least_change_taken_as_resolved": "7%"}, "dielectric constant κ": {"bar": "missed, with an error in a change of 37% (45% among films), against a bar of 15% and 90% for predicting no change", "least_change_taken_as_resolved": "57%"}, "Tauc gap": {"bar": "missed, with an error in a change of 23%, against a bar of 9% and 39% for predicting no change", "least_change_taken_as_resolved": "26%"}, "mean bond length": {"bar": "missed, with an error in a change of 2.7% among films, against a bar of 2% and 22% for predicting no change", "least_change_taken_as_resolved": "4%"}, "mean coordination number": {"bar": "missed, with an error in a change of 13% (15% among films), against a bar of 10% and 69% for predicting no change", "least_change_taken_as_resolved": "17%"}}}, "atoms_in_the_cell": {"Al": 12, "O": 62, "Si": 22}, "density_g_per_cm3": 2.453, "youngs_modulus_gpa": 91.74, "mean_coordination": 4.118, "mean_bond_length_angstrom": 1.687, "formation_energy_ev_per_atom": -3.013, "bulk_modulus_gpa": 49.06, "shear_modulus_gpa": 38.6, "failures": [], "structure_from_the_learned_potential": {"cubic_cell_side_angstrom": 10.955, "positions_angstrom": {"Al": [[1.268, 6.645, 6.769], [4.205, 6.089, 4.116], [3.858, 5.994, 8.403], [0.105, 8.959, 6.023], [1.574, 0.271, 5.952], [6.26, 4.131, 7.589], [5.434, 1.332, 1.545], [8.251, 5.118, 6.061], [6.742, 7.325, 2.86], [7.122, 6.567, 8.032], [8.308, 8.581, 6.478], [8.0, 8.275, 9.897]], "O": [[7.876, 4.846, 7.85], [0.678, 5.074, 6.703], [9.863, 3.374, 10.593], [9.678, 7.856, 9.937], [4.614, 2.858, 5.186], [6.837, 2.547, 3.634], [0.255, 10.482, 4.919], [6.166, 6.463, 1.48], [9.64, 9.929, 7.042], [5.468, 4.891, 3.682], [9.638, 8.349, 5.113], [5.217, 4.815, 10.49], [3.116, 8.892, 0.447], [5.141, 10.552, 0.947], [3.917, 6.99, 9.806], [0.205, 7.807, 2.93], [3.319, 2.899, 10.293], [5.694, 2.352, 0.25], [4.378, 1.418, 2.869], [1.375, 7.743, 9.85], [2.287, 2.968, 3.912], [7.66, 4.577, 0.332], [0.893, 1.636, 10.278], [5.071, 10.279, 4.315], [3.302, 5.089, 5.275], [2.254, 2.945, 6.512], [1.722, 2.815, 1.452], [6.781, 3.989, 5.84], [7.473, 9.533, 0.021], [0.125, 7.797, 7.568], [7.038, 6.716, 9.935], [9.067, 1.022, 3.872], [9.669, 1.234, 8.901], [2.684, 4.745, 8.358], [1.92, 9.564, 6.561], [6.58, 9.0, 2.503], [7.052, 9.281, 5.535], [3.289, 9.3, 8.769], [5.438, 3.033, 8.611], [0.371, 3.317, 8.447], [7.859, 6.79, 6.339], [0.12, 9.949, 9.148], [2.91, 0.644, 4.991], [2.918, 0.613, 0.481], [7.068, 0.569, 1.995], [1.147, 7.528, 5.255], [9.179, 4.791, 4.66], [2.851, 6.883, 3.314], [9.673, 4.89, 1.951], [2.883, 7.176, 7.307], [0.636, 0.882, 2.853], [5.48, 5.766, 7.727], [8.471, 7.27, 3.069], [0.657, 5.443, 3.703], [9.665, 9.78, 2.864], [0.587, 0.815, 7.231], [8.628, 2.518, 1.703], [10.73, 3.11, 3.417], [5.46, 7.481, 4.28], [7.614, 8.335, 8.175], [4.556, 8.875, 6.396], [3.087, 10.151, 2.714]], "Si": [[10.236, 4.643, 3.47], [3.2, 8.808, 7.231], [10.418, 0.03, 8.069], [1.305, 6.913, 3.722], [10.39, 0.074, 3.602], [2.927, 8.211, 9.965], [2.218, 2.025, 0.129], [6.701, 9.985, 1.318], [1.515, 3.986, 7.554], [1.143, 2.45, 2.912], [3.478, 10.242, 1.165], [7.986, 1.684, 2.889], [9.668, 8.24, 3.453], [3.092, 3.476, 5.214], [10.625, 2.406, 9.553], [6.478, 5.662, 0.143], [8.978, 3.878, 0.889], [4.911, 3.245, 10.127], [5.568, 8.978, 5.112], [0.031, 8.33, 9.178], [5.898, 3.575, 4.499], [3.841, 0.198, 3.785]]}}, "structure_relaxed_by_dft": {"cubic_cell_side_angstrom": 10.939, "positions_angstrom": {"Al": [[1.259, 6.634, 6.752], [4.203, 6.09, 4.103], [3.851, 5.984, 8.373], [0.108, 8.949, 6.015], [1.569, 0.277, 5.954], [6.26, 4.119, 7.572], [5.431, 1.332, 1.55], [8.254, 5.109, 6.057], [6.727, 7.314, 2.86], [7.121, 6.558, 8.018], [8.303, 8.569, 6.472], [7.978, 8.257, 9.886]], "O": [[7.873, 4.841, 7.843], [0.661, 5.065, 6.679], [9.842, 3.384, 10.567], [9.653, 7.82, 9.925], [4.614, 2.858, 5.187], [6.824, 2.547, 3.618], [0.254, 10.473, 4.917], [6.134, 6.467, 1.477], [9.629, 9.907, 7.032], [5.466, 4.892, 3.674], [9.626, 8.34, 5.103], [5.197, 4.801, 10.477], [3.118, 8.863, 0.461], [5.133, 10.531, 0.964], [3.921, 6.97, 9.782], [0.205, 7.798, 2.916], [3.309, 2.879, 10.259], [5.682, 2.342, 0.249], [4.368, 1.424, 2.867], [1.376, 7.725, 9.839], [2.301, 2.973, 3.89], [7.637, 4.578, 0.348], [0.88, 1.623, 10.257], [5.071, 10.279, 4.315], [3.303, 5.095, 5.269], [2.244, 2.941, 6.491], [1.721, 2.815, 1.438], [6.784, 3.989, 5.828], [7.463, 9.517, 0.025], [0.123, 7.782, 7.557], [7.012, 6.704, 9.915], [9.059, 1.023, 3.87], [9.635, 1.228, 8.892], [2.675, 4.738, 8.334], [1.909, 9.555, 6.563], [6.584, 8.992, 2.522], [7.05, 9.275, 5.533], [3.292, 9.287, 8.77], [5.434, 3.021, 8.589], [0.361, 3.312, 8.432], [7.862, 6.781, 6.327], [0.108, 9.925, 9.146], [2.899, 0.654, 4.992], [2.905, 0.598, 0.481], [7.063, 0.569, 1.991], [1.15, 7.528, 5.245], [9.172, 4.787, 4.654], [2.859, 6.888, 3.3], [9.679, 4.88, 1.944], [2.871, 7.17, 7.3], [0.64, 0.878, 2.833], [5.476, 5.753, 7.71], [8.457, 7.248, 3.056], [0.669, 5.44, 3.701], [9.648, 9.767, 2.853], [0.586, 0.816, 7.236], [8.624, 2.513, 1.695], [10.726, 3.102, 3.428], [5.452, 7.477, 4.278], [7.606, 8.324, 8.164], [4.55, 8.868, 6.391], [3.077, 10.133, 2.726]], "Si": [[10.233, 4.637, 3.468], [3.195, 8.802, 7.228], [10.397, 0.026, 8.066], [1.312, 6.915, 3.71], [10.38, 0.075, 3.593], [2.928, 8.189, 9.96], [2.21, 2.011, 0.12], [6.697, 9.97, 1.329], [1.5, 3.978, 7.534], [1.15, 2.448, 2.901], [3.471, 10.219, 1.175], [7.981, 1.684, 2.883], [9.65, 8.227, 3.444], [3.091, 3.479, 5.2], [10.596, 2.401, 9.537], [6.452, 5.658, 0.143], [8.965, 3.879, 0.885], [4.9, 3.23, 10.104], [5.566, 8.975, 5.108], [0.025, 8.303, 9.169], [5.896, 3.574, 4.492], [3.832, 0.205, 3.789]]}}, "run_times": ["melt and quench on the learned potential PET-MAD-S 1.6, 3 runs (99 atoms): 3,892 to 4,091 s each on 4 vCPUs (AMD EPYC, Intel Xeon).", "r²SCAN+rVV10 relaxation in VASP, 6 runs (96 to 99 atoms): 202 to 366 s each on 16 vCPUs (AMD EPYC, Intel Xeon).", "r²SCAN response to a field in VASP, 4 runs (96 to 99 atoms): 764 to 1,531 s each on 16 vCPUs (AMD EPYC, Intel Xeon).", "r²SCAN+rVV10 force constants in VASP, 4 runs (96 to 99 atoms): 385 to 668 s each on 16 vCPUs (AMD EPYC, Intel Xeon).", "r²SCAN+rVV10 elastic constants in VASP, 6 runs (96 to 99 atoms): 527 to 1,109 s each on 16 vCPUs (AMD EPYC, Intel Xeon).", "HSE06 levels in VASP, 4 runs (96 to 99 atoms): 106 to 147 s each on 16 vCPUs (AMD EPYC, Intel Xeon).", "r²SCAN optical spectrum in VASP, 4 runs (96 to 99 atoms): 313 to 593 s each on 16 vCPUs (AMD EPYC, Intel Xeon).", "r²SCAN response to a field in VASP (again, by damped steps, as the Born charges had missed their sum rule) (99 atoms): 1,891 s on 16 vCPUs (AMD EPYC).", "melt and quench on the learned potential PET-MAD-S 1.6 (with VASP's single points, to correct its pressure), 3 runs (96 atoms): 5,797 to 6,787 s each on 4 vCPUs (AMD EPYC)."]}